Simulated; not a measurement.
{"formula": "K3Au5Pb", "space_group": "Imma", "property": "relaxed structure and formation energy", "method": {"name": "r²SCAN", "program": "dft", "known_error": "On alloys and other crystals with few anions or none in our tests, it missed measured formation enthalpies by 0.05 eV per atom and volumes by 1.5% on average. Its competing phases and elements may have used any of our builds. Put on one zero, their energies agreed within 0.13 meV per atom in nine of ten, but about one magnetic run in fifty ended in another state."}, "notes": ["A learned potential took the relaxation's first steps, and DFT finished it. No distortion of lower symmetry was looked for, except any that an order of spins or orbitals brings, so the crystal may be unstable against one.", "The hull is built from a list of measured and predicted phases of these elements, in the same method. Most of those were relaxed by a learned potential and then loosely by DFT, which in a few left the potential's cell as it was.", "In our tests the cohesive energies of 22 transition metals missed by 0.4 eV per atom on average, and a compound carries its elements' errors in proportion.", "Without spin–orbit coupling, which lowers free atoms of Tl, Pb, Bi and Po, the cohesive energy is too high.", "The states at the Fermi level are averaged over about 0.1 eV.", "A label such as K1 counts that element's sites, in the structure's order.", "The formation energy is relative to bcc K, fcc Au and fcc Pb.", "Our list of phases has no other structure of this formula, so none was compared."], "values": {"formation_energy_eV_per_atom": -0.363, "energy_above_hull_meV_per_atom": 0, "cohesive_energy_eV_per_atom": 2.86, "band_gap_eV": 0.0, "states_at_fermi_level_per_eV_per_atom": 0.2, "unenhanced_sommerfeld_coefficient_mJ_per_K2_per_mol_of_atoms": 0.46, "density_g_per_cm3": 9.12, "volume_Å3_per_atom": 26.5, "magnetic_order": "none", "formation_energy_with_spin_orbit_eV_per_atom": -0.357, "band_gap_with_spin_orbit_eV": 0.0, "states_at_fermi_level_with_spin_orbit_per_eV_per_atom": 0.19, "dimensions_of_bonding": 3, "is_polar": false, "nearest_neighbours_Å": {"Au–Pb": 2.72, "Au–Au": 2.76, "K–Au": 3.36}, "neighbours": {"K1": "10 Au (2 at 3.55, 4 at 3.61 and 4 at 4.03 Å), 4 K (2 at 3.56 and 2 at 3.87 Å) and 3 Pb (2 at 3.78 and 1 at 3.89 Å) [1 more Pb at 4.62 Å]", "K2": "10 Au at 3.36 to 3.73 Å, 4 K (2 at 3.60, 1 at 3.87 and 1 at 3.90 Å) and 1 Pb at 3.72 Å [2 more Pb at 4.35 Å]", "Au1": "6 Au (2 at 2.85 and 4 at 2.87 Å) and 6 K (4 at 3.45 and 2 at 3.63 Å) [icosahedron]", "Au2": "6 Au (2 at 2.76, 2 at 2.85 and 2 at 2.87 Å) and 6 K (2 at 3.46, 2 at 3.48 and 2 at 4.03 Å) [icosahedron]", "Au3": "1 Pb at 2.72 Å, 3 Au (2 at 2.76 and 1 at 2.85 Å) and 6 K at 3.36 to 3.73 Å", "Pb": "2 Au at 2.72 Å (100° apart), 2 Pb at 3.18 Å and 5 K (2 at 3.72, 2 at 3.78 and 1 at 3.89 Å) [4 more K at 4.35 Å]"}, "lowest_mixture_of_other_formulas": [{"formula": "K2Au3Pb", "space_group": "Pmma", "share_of_atoms": 0.667, "formation_energy_eV_per_atom": -0.347, "structure_is_from": "Alexandria"}, {"formula": "KAu2", "space_group": "P6_3/mmc", "share_of_atoms": 0.333, "formation_energy_eV_per_atom": -0.335, "structure_is_from": "the Materials Project"}], "energy_above_that_mixture_meV_per_atom": -20}, "structure": {"cell": {"a": 5.699, "b": 19.676, "c": 8.508}, "sites": [["K", "4e", 0, 0.25, 0.375], ["K", "8h", 0, 0.0843, 0.621], ["Au", "4a", 0, 0, 0], ["Au", "8g", 0.25, 0.0661, 0.25], ["Au", "8h", 0, 0.1437, 0.0376], ["Pb", "4e", 0, 0.25, 0.8323]], "relaxed_in": "r²SCAN", "before_relaxation": {"source": "a calculated one from the Materials Project", "space_group": "Imma", "cell": {"a": 5.746, "b": 19.724, "c": 8.453}, "sites": [["K", "4e", 0, 0.25, 0.3745], ["K", "8h", 0, 0.0846, 0.6206], ["Au", "4a", 0, 0, 0], ["Au", "8g", 0.25, 0.0651, 0.25], ["Au", "8h", 0, 0.1436, 0.0389], ["Pb", "4e", 0, 0.25, 0.8333]]}}, "notes_on_the_results": {"notes": ["The values with spin–orbit coupling rest on a further run, with no atom moved. All the others leave it out. The coupling's change in the states at the Fermi level is only rough, above all near a band's edge, since its tetrahedra aren't corrected for the bands' curvature.", "The relaxed crystal is itself among the listed phases, one from the Materials Project, and the Materials Project or the COD lists a sample in its space group.", "No lower state came from starting with parallel spins.", "Its electrons could fill whole bands, but these overlap the next by at least 0.92 eV."]}, "run_times": {"relaxation_and_ground_state": ["r²SCAN single point, 2 runs (18 atoms): 15 s (64 k-points, light settings) and 26 s (24 k-points, spin-polarised) on 4 vCPUs (AMD EPYC).", "r²SCAN single point, 3 runs (18 atoms): from 12 s (64 k-points, spin-polarised, light settings) to 16 s (200 k-points) on 16 vCPUs (AMD EPYC), summing to 42 s.", "r²SCAN relaxation (18 atoms, 96 k-points, 5 steps): 26 s on 16 vCPUs (AMD EPYC).", "r²SCAN single point with band energies (18 atoms, 96 k-points, bands at 108 k-points): 31 s on 16 vCPUs (AMD EPYC).", "r²SCAN single point with density of states (18 atoms, 48 k-points, 384-point k-mesh for the density of states): 23 s on 16 vCPUs (AMD EPYC).", "r²SCAN+SOC single point with density of states (18 atoms, 48 k-points, 384-point k-mesh for the density of states): 1.7 min on 16 vCPUs (AMD EPYC).", "Together these used 63 vCPU-minutes."]}}